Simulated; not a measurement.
{"formula": "NiP2O7", "space_group": "P-1", "property": "electric field gradients and quadrupole couplings", "method": {"name": "r²SCAN+U (U = 2.4 eV on Ni)", "program": "our DFT code", "known_error": "In our tests on 74 crystals, none a known magnet or with a U, 83 quadrupole couplings lay typically 10% from the measured ones, but small ones can be far off, and in four salts with nearly degenerate d orbitals Fe's Mössbauer splittings were mostly 1.6 to 3 times too large."}, "notes": ["The gradients are for atoms at rest. Vzz is the tensor's principal value of largest size. A coupling is the size of eQVzz/h, for the isotope's tabulated quadrupole moment Q (Stone, IAEA, INDC(NDS)-0833, 2021). A site's number counts its element's sites in the structure's order.", "The remaining notes are on the crystal's structure and ground state.", "In a compound of low-spin Fe, Co or Ni without moments, the gap in r²SCAN+U can be too wide as well as too narrow."], "caution": "Some of these results are doubtful; see the notes after them.", "structure": {"cell": {"a": 4.6, "b": 6.652, "c": 7.599, "alpha": 91.2, "beta": 92.84, "gamma": 105.18}, "sites": [["Ni", "1a", 0, 0, 0], ["Ni", "1h", 0.5, 0.5, 0.5], ["P", "2i", 0.0246, 0.6388, 0.2623], ["P", "2i", 0.3908, 0.7565, 0.8115], ["O", "2i", 0.1414, 0.329, 0.5755], ["O", "2i", 0.143, 0.8339, 0.1584], ["O", "2i", 0.197, 0.532, 0.8659], ["O", "2i", 0.1949, 0.9094, 0.8152], ["O", "2i", 0.3036, 0.5589, 0.2987], ["O", "2i", 0.3443, 0.2116, 0.0535], ["O", "2i", 0.4555, 0.74, 0.6163]], "relaxed_in": "r²SCAN+U (U = 2.4 eV on Ni)", "starting_structure": "a calculated one from the Open Quantum Materials Database"}, "values": {"sites": {"Ni1": {"Vzz_1e21_V_per_m2": -1.63, "asymmetry": 0.33, "isotope": "61Ni", "quadrupole_coupling_size_MHz": 6.39, "highest_NQR_line_MHz": 3.26}, "Ni2": {"Vzz_1e21_V_per_m2": 2.12, "asymmetry": 0.42, "isotope": "61Ni", "quadrupole_coupling_size_MHz": 8.31, "highest_NQR_line_MHz": 4.28}, "P1": {"Vzz_1e21_V_per_m2": 4.35, "asymmetry": 0.33}, "P2": {"Vzz_1e21_V_per_m2": 5.35, "asymmetry": 0.01}, "O1": {"Vzz_1e21_V_per_m2": 12.9, "asymmetry": 0.68, "Vzz_axis": "at 35° to its shortest bond (to P)", "isotope": "17O", "quadrupole_coupling_size_MHz": 7.97, "highest_NQR_line_MHz": 2.22}, "O2": {"Vzz_1e21_V_per_m2": 12.9, "asymmetry": 0.42, "Vzz_axis": "at 24° to its shortest bond (to P)", "isotope": "17O", "quadrupole_coupling_size_MHz": 7.96, "highest_NQR_line_MHz": 2.31}, "O3": {"Vzz_1e21_V_per_m2": 13.1, "asymmetry": 0.47, "Vzz_axis": "at 26° to its shortest bond (to P)", "isotope": "17O", "quadrupole_coupling_size_MHz": 8.11, "highest_NQR_line_MHz": 2.34}, "O4": {"Vzz_1e21_V_per_m2": 12.9, "asymmetry": 0.73, "Vzz_axis": "at 34° to its shortest bond (to P)", "isotope": "17O", "quadrupole_coupling_size_MHz": 7.99, "highest_NQR_line_MHz": 2.21}, "O5": {"Vzz_1e21_V_per_m2": 12.6, "asymmetry": 0.53, "Vzz_axis": "at 29° to its shortest bond (to P)", "isotope": "17O", "quadrupole_coupling_size_MHz": 7.79, "highest_NQR_line_MHz": 2.22}, "O6": {"Vzz_1e21_V_per_m2": 12.8, "asymmetry": 0.65, "Vzz_axis": "at 27° to its shortest bond (to P)", "isotope": "17O", "quadrupole_coupling_size_MHz": 7.93, "highest_NQR_line_MHz": 2.22}, "O7": {"Vzz_1e21_V_per_m2": 12.9, "asymmetry": 0.73, "Vzz_axis": "at 38° to its shortest bond (to P)", "isotope": "17O", "quadrupole_coupling_size_MHz": 7.99, "highest_NQR_line_MHz": 2.21}}}, "ground_state": {"method": "r²SCAN+U", "program": "our DFT code", "energy_above_hull_meV_per_atom": 178, "magnetic_order": "none", "kind_of_order_is_decided_in_this_method": false}, "notes_on_the_results": {"notes": ["By Löwdin's projections, O3's p orbital along the axis of Vzz holds 1.48 electrons, and the two across it 1.79 each on average; O4's p orbital along the axis of Vzz holds 1.46 electrons, and the two across it 1.76 each on average; O7's p orbital along the axis of Vzz holds 1.46 electrons, and the two across it 1.76 each on average. These counts move charge from anions to cations, so they compare only between sites with like neighbours, and to about 0.03 electron. In our tests such counts followed large changes of a gradient, but not always those of about 10%.", "The gradient at Ni1 and Ni2 is less sure than the known error says. In our repeats of gradients over 0.3 × 10²¹ V/m² that passed our other checks, our DFT code's and VASP's sizes differed by over a quarter at 17 of 48 sites of Ni and 12 of 44 of Ir, against 4% of all others.", "The remaining notes are on the crystal's structure and ground state.", "A rougher run with a net moment of 2 μB held in the primitive cell lay 101 meV per atom lower, so a state with moments probably lies lower."]}, "run_times": {"this_property": ["Our DFT code, r²SCAN+U single point with electric field gradients (20 atoms, 180 k-points): 30 s on 16 vCPUs (Intel Xeon).", "Our DFT code, r²SCAN+U single point (20 atoms, 180 k-points): 28 s on 16 vCPUs (Intel Xeon).", "Together these used 15 vCPU-minutes."]}}